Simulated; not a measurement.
{"formula": "K3LiSiO4", "space_group": "P2_1/c", "property": "effective masses", "method": {"name": "r²SCAN without spin–orbit coupling or phonons, as the bare bands' conductivity masses, averaged over each edge's carriers at 300 K", "program": "The DFT code and BoltzTraP2 26.3.1", "known_error": "We have no test on bands as narrow as its holes', whose masses depend strongly on the functional, and whose real carriers often hop as small polarons, while in our tests the electrons' masses of 12 semiconductors were 8% off HSE06's."}, "notes": ["A carrier's mass is the harmonic mean over directions.", "The distance to the next band is the least at one k-point, among the states within 0.1 eV of the edge.", "A density-of-states mass gives the effective density of states at 300 K, and can lie under the conductivity mass where a band isn't parabolic.", "Values are capped at 50 mₑ. A heavier mass is only rough, and the interpolation's noise can make it far too light.", "The remaining notes are on the crystal's structure and ground state.", "The gap in r²SCAN is typically 20 to 30% too narrow, by our tests."], "structure": {"cell": {"a": 11.273, "b": 9.67, "c": 11.771, "beta": 121.46}, "sites": [["K", "4e", 0.1433, 0.0807, 0.1088], ["K", "4e", 0.1617, 0.0905, 0.591], ["K", "4e", 0.1879, 0.7417, 0.5298], ["K", "4e", 0.3106, 0.7319, 0.8407], ["K", "4e", 0.3471, 0.0873, 0.458], ["K", "4e", 0.3544, 0.0825, 0.9399], ["Li", "4e", 0.0139, 0.1346, 0.2834], ["Li", "4e", 0.4829, 0.1217, 0.7638], ["Si", "4e", 0.0242, 0.1123, 0.7833], ["Si", "4e", 0.4806, 0.1253, 0.2662], ["O", "4e", 0.0439, 0.7038, 0.6465], ["O", "4e", 0.0954, 0.5451, 0.8614], ["O", "4e", 0.1103, 0.5228, 0.3738], ["O", "4e", 0.1232, 0.2219, 0.7632], ["O", "4e", 0.3783, 0.2282, 0.1416], ["O", "4e", 0.3966, 0.5578, 0.2542], ["O", "4e", 0.3993, 0.5105, 0.7768], ["O", "4e", 0.4563, 0.7249, 0.101]], "relaxed_in": "r²SCAN", "starting_structure": "a measured one from the Crystallography Open Database"}, "values": {"electron_mass_mₑ": 0.51, "electron_masses_by_direction_mₑ": {"along b": 0.5, "across that direction": 0.51}, "electron_density_of_states_mass_mₑ": 0.5, "effective_density_of_conduction_states_at_300_K_per_cm3": 8.9e+18, "conduction_bottom_at": "Γ", "distance_to_the_next_conduction_band_eV": 1.3, "hole_mass_mₑ": 15, "hole_masses_by_direction_mₑ": {"along b": 5.8, "at 5° from a": "over 50", "at 5° from the normal to the ab plane": "over 50"}, "hole_density_of_states_mass_mₑ": 11, "effective_density_of_valence_states_at_300_K_per_cm3": 9.5e+20, "valence_top_at": "Γ", "distance_to_the_next_valence_band_eV": 0.0}, "ground_state": {"method": "r²SCAN", "program": "dft", "energy_above_hull_meV_per_atom": 0, "magnetic_order": "none"}, "notes_on_the_results": {"notes": ["Holes, whose edge lies at Γ: 5.80 mₑ along b, 53 at 5° from a and 63 at 5° from the normal to the ab plane, with a harmonic mean of 14.5. Their density-of-states mass, with all bands and valleys, is 11.3 mₑ. At the edge's own wavevector, the next band lies 0.04 eV lower. Among the states within 0.1 eV of the edge, that vertical distance falls to zero."]}, "run_times": {"this_property": ["r²SCAN single point with band energies, 5 runs (72 atoms, 8 k-points): from 30 s (bands at 22 k-points) to 4.0 min (bands at 320 k-points) on 16 vCPUs (AMD EPYC), summing to 10 min.", "BoltzTraP2, band interpolation and Boltzmann transport (72 atoms, 25 bands, 234 irreducible k-points): 5 s on 4 vCPUs (AMD EPYC).", "Together these used 2.8 vCPU-hours."]}}